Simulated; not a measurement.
{"formula": "CaCuAl3", "space_group": "Pnma", "property": "orbital make-up of the electronic states", "method": {"name": "r²SCAN, with Löwdin's projections of the states", "program": "our DFT code", "known_error": "In our tests on 61 crystals, our DFT code and VASP agreed within 0.05 eV on a centre and 1 point on a share nine times in ten, but another choice of orbitals often changes a share by 10 to 60% of itself, and typically moves a centre by 0.1 eV, or by 0.3 for an early metal's d and 0.7 for a metal's p."}, "notes": ["Our DFT code projects the states on free atoms' orbitals, made orthogonal by Löwdin's method, and our own script averages over energy, so counts and shares are approximate.", "A shell's centre is the mean energy of the middle 80% of its filled states, over all its element's atoms, and its marks are the means around their 10% and 90% points. Its count includes its share of the bonds, so a formally empty shell has one too.", "Energies are from the Fermi level, and states are counted down to −12 eV, or −17 for Al 3p. A shell may have gaps between its marks, so its centre is a mean and needn't be a level. Weight in a distant band can pull a mark far out, and the centre too.", "Densities of states are of both spins, and are converged to about 5%, except beside narrow peaks and in dips. Those at the Fermi level are averaged over about 0.1 eV, so beside a steep edge they take in its tail.", "The rest of the states lies in shells that aren't named, such as most elements' outer s, or in no orbital, as between the atoms. Most metals' empty p shells aren't projected on, so their neighbours' counts and shares take in part of that weight.", "The empty d shell of Ca is projected on for the shares, and not for the counts.", "The d shell of Ca is wide enough to take in part of the neighbours' states, so its weight at the Fermi level can be too high."], "structure": {"cell": {"a": 8.18, "b": 4.053, "c": 11.082}, "sites": [["Ca", "4c", 0.1809, 0.25, 0.0014], ["Cu", "4c", 0.1159, 0.25, 0.3657], ["Al", "4c", 0.0593, 0.25, 0.5893], ["Al", "4c", 0.3548, 0.25, 0.7225], ["Al", "4c", 0.3927, 0.25, 0.2784]], "relaxed_in": "r²SCAN", "starting_structure": "a calculated one from the Alexandria database"}, "values": {"filled_shells": {"Cu 3d": {"electrons_per_atom": 9.7, "centre_eV": -4.12, "lower_mark_eV": -4.8, "upper_mark_eV": -3.1}, "Al 3p": {"electrons_per_atom": 2.5, "centre_eV": -3.2, "lower_mark_eV": -7.3, "upper_mark_eV": -0.7}}, "states_at_the_fermi_level_per_eV_per_atom": 0.27, "mean_states_per_eV_per_atom_in_ranges_from_the_fermi_level": {"−1.5 to 0 eV": 0.39, "−0.3 to 0 eV": 0.31, "0 to 0.3 eV": 0.27, "0 to 1.5 eV": 0.33}, "shares_at_the_fermi_level_percent": {"Al 3p": 51, "Ca 3d": 25, "Cu 3d": 5, "the rest": 19}, "states_at_the_fermi_level_per_eV_per_atom_of_its_element": {"Ca 3d": 0.34, "Cu 3d": 0.069, "Al 3p": 0.23}}, "ground_state": {"method": "r²SCAN", "program": "our DFT code", "energy_above_hull_meV_per_atom": 23, "magnetic_order": "none"}, "notes_on_the_results": {"notes": ["Within 1.5 eV of the Fermi level the density of states, per eV and atom and averaged over about 0.1 eV, is highest (0.61) at +1.40 eV. Within 1.5 eV of the Fermi level it is lowest (0.24) at +0.90 eV."]}, "run_times": {"this_property": ["Our DFT code, r²SCAN single point with density of states, 2 runs (20 atoms, 180 k-points, 768-point k-mesh for the density of states): 51 to 55 s each on 16 vCPUs (Intel Xeon).", "Of these, the runs added for the analysis of the shells (methods run: r²SCAN) used 14 vCPU-minutes.", "Of these, the runs added for the analysis of the Fermi level (methods run: r²SCAN) used 15 vCPU-minutes.", "A calculation may also rest on runs that weren't added for it."]}}